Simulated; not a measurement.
{"formula": "RbKSn2As2", "space_group": "P3m1", "property": "spin–orbit splittings at the band edges", "method": {"name": "r²SCAN with spin–orbit coupling", "program": "dft", "known_error": "In our tests on 11 semiconductors with no atom heavier than tellurium, r²SCAN's split-off energies were typically 5% under the measured ones (in Carrier and Wei, arXiv:cond-mat/0403409), while its gaps are usually too narrow, and its spin splittings have had only one test against measurement (Sakano et al., arXiv:1205.3005)."}, "notes": ["The bands, and so the gap, were made self-consistent with spin–orbit coupling, with no atom moved.", "Coordinates of k are in the reciprocal axes of the conventional cell."], "caution": "The crystal's structure or ground state is in some doubt; see the notes after the results.", "values": {"r²SCAN_gap_without_the_coupling_eV": 0.69, "r²SCAN_gap_with_the_coupling_eV": 0.63, "valence_top_at": "near k = (0.03, 0.02, 0)", "conduction_bottom_at": "near k = (0.01, 0, 0)", "valence_spin_splitting_meV": 56, "conduction_spin_splitting_meV": 10, "conduction_spin_splitting_coefficient_α_eV_Å": 0.63}, "structure": {"cell": {"a": 4.133, "c": 12.972}, "sites": [["Rb", "1a", 0, 0, 0], ["K", "1b", "1/3", "2/3", 0.5003], ["Sn", "1c", "2/3", "1/3", 0.2255], ["Sn", "1c", "2/3", "1/3", 0.7127], ["As", "1a", 0, 0, 0.3268], ["As", "1b", "1/3", "2/3", 0.8137]], "relaxed_in": "r²SCAN+rVV10", "starting_structure": "a calculated one from the Open Quantum Materials Database"}, "ground_state": {"method": "r²SCAN+rVV10", "program": "dft", "energy_above_hull_meV_per_atom": 0, "magnetic_order": "none"}, "notes_on_the_results": {"notes": ["Without the coupling, neither edge is a threefold level that lies clear of the other bands, so no split-off energy is given.", "Spins at the valence edge: the band's two branches lie 56 meV apart. The edge lies 0.075 Å⁻¹ from Γ, where time reversal makes them meet, and 41 meV higher than the band there. The mean of the two branches is higher at the edge too, and without the coupling the edge already lies 0.09 Å⁻¹ from Γ. So it has been moved by something besides the splitting, and no linear coefficient describes it. Close to Γ the band's branches part by 2αk, with α of 0.65 eV Å across [0 0 1] and next to nothing along it, which doesn't count as the edge's.", "Spins at the conduction edge: the band's two branches lie 10 meV apart. The edge lies 0.008 Å⁻¹ from Γ, where time reversal makes them meet, and 2.7 meV lower than the band there. Near Γ they part by 2αk, with a linear coefficient α of 0.63 eV Å across [0 0 1] and next to nothing along it. The spins circle round the point at right angles to k, in Rashba's pattern. Their component along any one axis makes up at most 50% of their squared length, with each direction of k weighted by its splitting squared. Rashba's pattern makes up 100% of the spins' squared length, with the same weights.", "The remaining notes are on the crystal's structure and ground state.", "At its size, the gap in r²SCAN+rVV10 is typically 20 to 40% too narrow, by our tests, and can be under half the real one."]}, "run_times": {"this_property": ["r²SCAN single point, 2 runs (6 atoms): 9 s (72 k-points) and 14 s (225 k-points) on 4 vCPUs (Intel Xeon).", "r²SCAN single point with band energies, 2 runs (6 atoms, 144 k-points): 12 s (bands at 19 k-points) and 41 s (bands at 122 k-points) on 4 vCPUs (Intel Xeon).", "r²SCAN+SOC single point with band energies (6 atoms, 144 k-points, with a search for the band edges over many further k-points): 38 s on 16 vCPUs (Intel Xeon).", "Together these used 15 vCPU-minutes."]}}